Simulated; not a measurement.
{"formula": "TlPm(SeO3)2", "space_group": "C2/c", "property": "relaxed structure and formation energy", "method": {"name": "r²SCAN", "program": "our DFT code", "known_error": "On compounds of trivalent lanthanides with 4f in the core in our tests, it missed measured volumes by 1.5% and five formation enthalpies by 0.1 eV per atom on average. Its competing phases and elements may have used any of our builds. Put on one zero, their energies agreed within 0.13 meV per atom in nine of ten, but about one magnetic run in fifty ended in another state."}, "notes": ["A learned potential took the relaxation's first steps, and DFT finished it. No distortion of lower symmetry was looked for, except any that an order of spins or orbitals brings, so the crystal may be unstable against one.", "The values with spin–orbit coupling rest on a further run, with no atom moved. All the others leave it out. In our tests on six compounds, our DFT code and VASP differed by 0.01 eV per atom on average in the coupling's effect on the formation energy.", "The hull is built from a list of measured and predicted phases of these elements, in the same method. Most of those were relaxed by a learned potential and then loosely by DFT, which in a few left the potential's cell as it was.", "The density takes Pm's mass number as 145.", "A label such as O1 counts that element's sites, in the structure's order.", "Our list of phases has no other structure of this formula, so none was compared.", "Pm is calculated as trivalent, with its 4f electrons held in the core, so their moment and levels are left out. Its PAW file is pslibrary's, regenerated with an added f projector that was set by agreement with VASP.", "Holding 4f in the core leaves false steps in formation energy from one lanthanide to the next. In our tests against measurement, and relative to La₂O₃, the sesquioxides in plain r²SCAN are bound too weakly by 0.4 eV for each Pr, 0.25 for Nd and 0.1 for Sm, and too strongly by up to 0.1 for Tb to Er and 0.2 for Tm. Gd's and Lu's, with 4f in the valence, are 0.15 and 0.2 too weak on that scale. The steps are smaller in alloys. The energy above the hull mostly cancels these steps. A frozen 4f shell overstates the lanthanides' contraction. In our r²SCAN tests against measured cells, insulators' volumes were typically 2% too large with Pr or Nd and 1 to 2% too small with Dy to Tm, against 0.5% too large with Y, La or Lu.", "Promethium has no stable isotope, so this crystal is radioactive.", "The gap in r²SCAN is usually too narrow, but the 4f levels that are left out, above all Pr's and Tb's, can really lie inside a wide gap, and make the real one narrower still.", "Its values with spin–orbit coupling are our DFT code's without it, plus the changes that VASP finds in r²SCAN, since our DFT code can't add it with our PAW files that hold 4f electrons in the core."], "values": {"formation_energy_eV_per_atom": -1.679, "energy_above_hull_meV_per_atom": 7, "band_gap_eV": 4.03, "gap_is_direct": false, "least_direct_gap_eV": 4.04, "density_g_per_cm3": 5.93, "volume_Å3_per_atom": 16.9, "magnetic_order_without_4f_moments": "none", "formation_energy_with_spin_orbit_eV_per_atom": -1.66, "band_gap_with_spin_orbit_eV": 3.95, "least_direct_gap_with_spin_orbit_eV": 3.96, "dimensions_of_bonding": 3, "is_polar": false, "nearest_neighbours_Å": {"Se–O": 1.69, "Pm–O": 2.41, "Tl–O": 2.78}, "neighbours": {"Tl": "8 O at 2.78 to 3.37 Å and 4 Se (2 at 3.47 and 2 at 3.54 Å) [4 more O at 3.80 to 3.88 Å]", "Pm": "8 O at 2.41 to 2.52 Å", "Se": "3 O (2 at 1.69 and 1 at 1.74 Å) and 2 Tl at 3.47 and 3.54 Å", "O1": "1 Se at 1.74 Å, 2 Pm at 2.43 and 2.52 Å and 1 Tl at 3.03 Å", "O2": "1 Se at 1.69 Å, 1 Pm at 2.41 Å and 1 Tl at 2.78 Å", "O3": "1 Se at 1.69 Å, 1 Pm at 2.51 Å and 1 Tl at 3.12 Å"}, "lowest_mixture_of_other_formulas": [{"formula": "Pm2(SeO3)3", "space_group": "P-1", "share_of_atoms": 0.7, "formation_energy_eV_per_atom": -2.015, "structure_is_by_analogy": true}, {"formula": "Tl2SeO3", "space_group": "P2_1/c", "share_of_atoms": 0.3, "formation_energy_eV_per_atom": -0.916, "structure_is_from": "OQMD"}], "energy_above_that_mixture_meV_per_atom": 7}, "structure": {"cell": {"a": 8.67, "b": 10.62, "c": 7.747, "beta": 108.55}, "sites": [["Tl", "4e", 0, 0.1593, 0.25], ["Pm", "4e", 0, 0.5532, 0.25], ["Se", "8f", 0.2062, 0.1253, 0.801], ["O", "8f", 0.09, 0.3882, 0.0693], ["O", "8f", 0.1873, 0.2795, 0.746], ["O", "8f", 0.2289, 0.0523, 0.6165]], "relaxed_in": "r²SCAN", "before_relaxation": {"source": "a calculated one from the Alexandria database", "space_group": "C2/c", "cell": {"a": 8.876, "b": 10.666, "c": 7.966, "beta": 110.37}, "sites": [["Tl", "4e", 0, 0.1616, 0.25], ["Pm", "4e", 0, 0.5509, 0.25], ["Se", "8f", 0.2076, 0.1256, 0.7968], ["O", "8f", 0.0888, 0.3913, 0.0672], ["O", "8f", 0.189, 0.2837, 0.7552], ["O", "8f", 0.2327, 0.0599, 0.6112]]}}, "notes_on_the_results": {"notes": ["Through its 8 O, Tl shares edges with 2 Tl, 3 Pm and 2 Se, and corners with 4 Pm and 4 Se. Through its 8 O, Pm shares edges with 3 Tl, 2 Pm and 2 Se, and corners with 4 Tl and 4 Se. Through its 3 O, Se shares edges with 1 Tl and 1 Pm, and corners with 2 Tl and 2 Pm.", "The formation energy is relative to hcp Tl, double hcp Pm, trigonal Se and O₂ molecules.", "No moments survive from a start with parallel spins.", "The band gap is indirect, from a point near k = (0.25, 0, 0.07) to a point near k = (0.32, 0, −0.33). The least direct gap lies at a point near k = (0.32, 0, −0.33). Here k is in the reciprocal axes of the conventional cell.", "In VASP's r²SCAN, the gap with spin–orbit coupling is 3.95 eV, against 4.03 eV without it."]}, "run_times": {"relaxation_and_ground_state": ["The learned potential PET-OMat, first guess at the structure, which DFT may not use (20 atoms): 8 s on 4 vCPUs (AMD EPYC).", "Our DFT code, r²SCAN single point (20 atoms, 32 k-points, spin-polarised): 30 s on 4 vCPUs (Intel Xeon).", "Our DFT code, r²SCAN relaxation, 2 runs (20 atoms): 15 s (32 k-points, 10 steps) and 22 s (128 k-points, 2 steps) on 16 vCPUs (Intel Xeon).", "Our DFT code, r²SCAN single point with band energies, 3 runs (20 atoms, 32 k-points): from 11 s (bands at 34 k-points) to 18 s (bands at 73 k-points) on 16 vCPUs (Intel Xeon), summing to 40 s."]}}